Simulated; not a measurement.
{"formula": "Ba2Ir5B4", "space_group": "Fmmm", "property": "orbital make-up of the electronic states", "method": {"name": "r²SCAN, with Löwdin's projections of the states", "program": "our DFT code", "known_error": "In our tests on 61 crystals, our DFT code and VASP agreed within 0.05 eV on a centre and 1 point on a share nine times in ten, but another choice of orbitals often changes a share by 10 to 60% of itself, and typically moves a centre by 0.1 eV, or by 0.3 for an early metal's d and 0.7 for a metal's p."}, "notes": ["Our DFT code projects the states on free atoms' orbitals, made orthogonal by Löwdin's method, and our own script averages over energy, so counts and shares are approximate.", "A shell's centre is the mean energy of the middle 80% of its filled states, over all its element's atoms, and its marks are the means around their 10% and 90% points. Its count includes its share of the bonds, so a formally empty shell has one too.", "Energies are from the Fermi level, and states are counted down to −12 eV, or −17 for Ba 5p and B 2p. A shell may have gaps between its marks, so its centre is a mean and needn't be a level. Weight in a distant band can pull a mark far out, and the centre too.", "Densities of states are of both spins, and are converged to about 5%, except beside narrow peaks and in dips. Those at the Fermi level are averaged over about 0.1 eV, so beside a steep edge they take in its tail.", "The rest of the states lies in shells that aren't named, such as most elements' outer s, or in no orbital, as between the atoms. Most metals' empty p shells aren't projected on, so their neighbours' counts and shares take in part of that weight.", "The empty d shell of Ba is projected on for the shares, and not for the counts.", "The d shell of Ba is wide enough to take in part of the neighbours' states, so its weight at the Fermi level can be too high.", "These states are calculated without spin–orbit coupling, which would split Ba 5p and Ir 5d."], "values": {"filled_shells": {"Ba 5p": {"electrons_per_atom": 5.9, "centre_eV": -12.84, "lower_mark_eV": -13.8, "upper_mark_eV": -10.1}, "Ir 5d": {"electrons_per_atom": 7.9, "centre_eV": -3.1, "lower_mark_eV": -6.4, "upper_mark_eV": -1.1}, "B 2p": {"electrons_per_atom": 2.6, "centre_eV": -4.05, "lower_mark_eV": -7.5, "upper_mark_eV": -0.8}}, "states_at_the_fermi_level_per_eV_per_atom": 0.36, "mean_states_per_eV_per_atom_in_ranges_from_the_fermi_level": {"−1.5 to 0 eV": 0.64, "−0.3 to 0 eV": 0.39, "0 to 0.3 eV": 0.23, "0 to 1.5 eV": 0.18}, "shares_at_the_fermi_level_percent": {"Ir 5d": 44, "B 2p": 33, "Ba 5d": 10, "the rest": 13}, "states_at_the_fermi_level_per_eV_per_atom_of_its_element": {"Ba 5d": 0.2, "Ir 5d": 0.35, "B 2p": 0.33}}, "structure": {"cell": {"a": 5.639, "b": 10.473, "c": 11.314}, "sites": [["Ba", "8i", 0, 0, 0.3555], ["Ir", "4a", 0, 0, 0], ["Ir", "8e", 0.25, 0.25, 0], ["Ir", "8f", 0.25, 0.25, 0.25], ["B", "16m", 0, 0.1669, 0.1268]], "relaxed_in": "r²SCAN", "starting_structure": "a calculated one, made by putting other elements into a structure from the Materials Project or the Crystallography Open Database and relaxing it with the learned potential PET-OMat"}, "ground_state": {"method": "r²SCAN", "program": "our DFT code", "energy_above_hull_meV_per_atom": 11, "magnetic_order": "none"}, "repeats": [{"of": "the analysis of the shells", "report": ["Our own script projected VASP's r²SCAN states of our DFT code's structure on free atoms' orbitals, made orthogonal by Löwdin's method, so counts and shares are approximate.", "Filled states per atom, of the shells that this analysis covers, with their centre, and in brackets their mean energies around the 10% and the 90% mark: Ba 5p, 5.9 electrons at −12.84 eV (−13.75 to −10.07); Ir 5d, 7.9 electrons at −3.09 eV (−6.35 to −1.06); B 2p, 2.6 electrons at −4.06 eV (−7.52 to −0.81).", "Energies are from the Fermi level, and states are counted down to −12 eV, or −17 for Ba 5p and B 2p. A shell may have gaps between its marks, and a little weight in a distant band can pull either one far out."]}, {"of": "the analysis of the Fermi level", "report": ["Our own script projected VASP's r²SCAN states of our DFT code's structure on free atoms' orbitals, made orthogonal by Löwdin's method, so counts and shares are approximate.", "States at the Fermi level, per eV and per atom of each element: Ba 5d 0.201, Ir 5d 0.346 and B 2p 0.332. So the states there are 10% Ba 5d, 44% Ir 5d, 34% B 2p and 12% in other orbitals. The d shell of Ba is wide enough to take in part of its neighbours' states, so its share can be too high.", "All the states, of both spins, per eV and atom: 0.360 at the Fermi level. Below it they average 0.393 over 0.3 eV and 0.639 over 1.5 eV, and above it 0.228 and 0.182.", "Within 1.5 eV of the Fermi level, and averaged over about 0.1 eV, that density is highest (1.01) at −1.30 eV. It is lowest (0.061) at +0.50 eV."]}], "notes_on_the_results": {"notes": ["Within 1.5 eV of the Fermi level the density of states, per eV and atom and averaged over about 0.1 eV, is highest (1.01) at −1.30 eV. Within 1.5 eV of the Fermi level it is lowest (0.062) at +0.50 eV."]}, "run_times": {"this_property": ["Our DFT code, r²SCAN single point with density of states, 2 runs (11 atoms, 8×8×8 k-mesh, 15×15×15 k-mesh for the density of states): 39 to 40 s each on 16 vCPUs (AMD EPYC).", "Of these, the runs added for the analysis of the shells (methods run: r²SCAN) used 10 vCPU-minutes.", "Of these, the runs added for the analysis of the Fermi level (methods run: r²SCAN) used 11 vCPU-minutes.", "A calculation may also rest on runs that weren't added for it."]}}